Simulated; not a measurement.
{"material": "amorphous Zn₅₇In₂₉Ga₁₄ oxide", "nominal_atomic_percent": {"Ga": 6.32, "In": 13.09, "O": 54.85, "Zn": 25.73}, "how_its_cells_were_made": "The learned potential PET-MAD-S 1.6 cooled 6 melts of about 101 atoms (starting temperature 2900 to 3300 K) at 63 to 72 K/ps, with its pressure corrected to DFT's, to 45% of their starting temperature, and then to 300 K in a few ps. VASP, in r²SCAN+rVV10 without spin, then relaxed each glass's atoms and volume at 0 K. Springs kept the hot anions from pairing. So fast a quench leaves more disorder than a real glass has, and the composition may really crystallise or unmix.", "cell": "Number 4 of 6. One cell's values scatter about the glass's.", "atoms_in_the_cell": {"Ga": 6, "In": 14, "O": 56, "Zn": 26}, "structure": {"method": "A learned potential's quench, last relaxed in r²SCAN+rVV10 by our DFT code.", "cubic_cell_side_angstrom": 10.729, "positions_angstrom": {"Ga": [[9.64, 6.77, 2.18], [6.43, 3.09, 9.96], [5.38, 8.04, 5.91], [7.89, 6.11, 4.72], [4.12, 1.14, 0.15], [4.99, 6.18, 3.42]], "In": [[6.53, 3.19, 5.17], [0.82, 0.92, 9.34], [5.17, 5.75, 0.13], [9.78, 0.84, 6.56], [2.71, 6.38, 8.14], [2.49, 9.22, 10.48], [4.03, 3.33, 2.37], [3.75, 3.1, 7.9], [4.39, 10.65, 4.0], [10.68, 8.73, 8.08], [9.92, 9.65, 1.0], [3.26, 10.41, 7.44], [1.82, 2.28, 5.0], [9.91, 5.66, 9.73]], "O": [[0.47, 9.4, 9.97], [9.69, 1.71, 8.65], [0.74, 6.47, 2.24], [5.03, 1.55, 1.9], [0.04, 2.59, 6.04], [1.75, 2.81, 9.0], [1.07, 7.29, 7.06], [8.9, 9.91, 7.55], [9.3, 4.21, 0.41], [6.02, 7.64, 10.24], [2.56, 0.78, 3.72], [5.83, 1.26, 4.68], [3.93, 6.71, 6.33], [2.76, 3.84, 4.03], [2.71, 2.21, 0.99], [8.07, 2.85, 3.37], [9.15, 8.49, 2.8], [9.41, 7.17, 0.42], [9.96, 10.61, 4.67], [7.11, 4.27, 8.74], [10.49, 1.05, 0.54], [8.06, 4.53, 5.65], [0.08, 5.17, 4.78], [8.22, 9.71, 10.49], [2.83, 0.35, 9.65], [0.24, 2.25, 3.33], [4.3, 5.26, 9.02], [3.91, 9.3, 5.6], [9.01, 7.29, 5.62], [5.18, 4.0, 6.58], [3.2, 6.64, 3.72], [1.36, 5.72, 9.78], [4.99, 10.19, 0.16], [9.94, 4.72, 7.86], [3.14, 7.85, 1.08], [6.23, 4.04, 0.8], [1.14, 9.83, 1.9], [8.46, 5.67, 3.02], [5.53, 9.36, 2.94], [2.4, 4.52, 6.97], [3.16, 1.6, 6.54], [6.24, 7.43, 7.48], [6.18, 6.82, 4.68], [7.97, 0.14, 2.35], [1.15, 8.52, 4.42], [3.28, 8.46, 8.66], [3.37, 4.85, 1.03], [7.81, 1.85, 6.53], [9.12, 7.34, 8.53], [4.74, 2.41, 9.63], [0.99, 10.53, 7.42], [5.7, 6.69, 1.87], [5.37, 10.41, 7.83], [5.37, 4.34, 3.69], [7.46, 1.61, 10.33], [6.87, 9.3, 5.49]], "Zn": [[9.35, 1.21, 3.23], [2.49, 7.75, 5.52], [7.88, 4.23, 1.83], [1.03, 10.37, 3.87], [3.73, 4.89, 5.5], [6.8, 10.72, 0.68], [0.75, 3.64, 7.56], [7.91, 7.83, 10.03], [6.68, 1.54, 2.84], [8.26, 0.32, 9.03], [8.42, 3.53, 7.5], [1.22, 1.39, 1.86], [6.53, 0.31, 6.4], [7.37, 9.32, 3.56], [1.99, 6.25, 0.78], [5.16, 8.48, 1.27], [7.95, 8.25, 7.02], [9.94, 8.62, 4.61], [9.72, 3.65, 4.44], [5.89, 5.51, 7.75], [5.33, 8.79, 8.87], [2.36, 3.79, 10.48], [10.4, 6.02, 6.43], [9.3, 2.43, 10.59], [1.99, 8.07, 2.69], [1.58, 5.4, 3.7]]}}, "density": {"method": "The volume that VASP's r²SCAN+rVV10 gave after the learned potential's quench.", "known_error": "It was 4% from the measured density (root mean square) in 45 oxide glasses and dense films.", "g_per_cm3": 6.21}, "thermal_conductivity": {"method": "Calculated by the harmonic theory of Allen and Feldman, in r²SCAN+rVV10 without spin, by our plane-wave PAW DFT code. That relaxed the cell's atoms again at its volume, to 0.003 eV/Å, and found its force constants by perturbation theory, at 500 eV and Γ. They were interpolated to 4×4×4 wavevectors, with the long-ranged forces of the Born charges. A mode's diffusivity sums its couplings to the others by the heat flux, and we gave that sum's delta function a Gaussian's standard deviation of 0.93 meV, which is four spacings of the lower half of the modes. The modes have Bose–Einstein statistics, and the structure is frozen at every temperature. Anharmonicity, the long free paths of sound waves, any electrons' heat and a film's interfaces are left out.", "known_error": "It usually reads low, and it failed its check on films. For about 55 bulk oxide glasses at room temperature, it gave a median 0.8 of the measured value, and 0.65 to 1.1 for eight in ten. About a quarter of those were measured as diffusivities, which we multiplied by our own heat capacities. For 19 oxide and nitride films the median was 0.8 too, but that range was 0.5 to 1.6, and it predicted the changes between one laboratory's films no better than assuming none. In–Zn and In–Ga–Zn oxides read 0.45 to 0.75, and no oxide of Hf or Zr could be checked. Other temperatures are nearly unchecked, and the cold values can be much lower still, as Si₃N₄'s was at 100 K.", "at_300_k_w_per_m_k": 0.832, "along_x_y_and_z_at_300_k_w_per_m_k": [0.82, 0.858, 0.819], "by_temperature_w_per_m_k": {"100 K": 0.495, "150 K": 0.637, "200 K": 0.73, "250 K": 0.791, "300 K": 0.832, "400 K": 0.881, "500 K": 0.907, "600 K": 0.922}}, "dielectric_response": {"method": "Perturbation theory in r²SCAN+rVV10 by our DFT code, on a shifted 2×2×2 mesh, with the ions' part from the harmonic modes at Γ. One soft mode can dominate that part in a cell.", "known_error": "These weren't themselves checked against measurements. In 356 oxide cells both constants were a median 2% above those of a method in VASP, whose static constant erred by about 25% against measured oxides. That one was 1.6 to 1.8 times too high for five of nine films with much La or Zr, and only 0.4 to 0.6 of the four highest measured constants, those of Nb₂O₅, SrTa₂O₆, LaLuO₃ and a bismuth borate.", "electronic_dielectric_constant": 4.42, "static_dielectric_constant": 16.0, "mean_born_charges_e": {"Ga": 2.95, "In": 3.22, "O": -2.11, "Zn": 2.14}}, "run_times": ["r²SCAN+rVV10 relaxation, perturbation theory with a field and Allen–Feldman sums in our DFT code (102 atoms): 720 s on 16 vCPUs (AMD EPYC)."]}